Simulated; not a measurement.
{"formula": "CrRhSnO6", "space_group": "P4_2nm", "property": "surface energy and work function", "of": {"face": "(1 1 0)", "termination": "3 O, with Cr2Rh2Sn2O6 at 1.26 Å beneath it as cut"}, "method": {"name": "r²SCAN on a slab", "program": "dft", "known_error": "In our r²SCAN tests on four faces of Fe and Ni, work functions were 0.25 to 1.0 eV too low, and Fe's mean surface energy matched measurement; other magnets' are untested."}, "notes": ["The slab was started in the crystal's magnetic order, and no other was tried at the face.", "The surface stress is rough: in our test on one face of a metal, it went from 0.8 to 1.9 N/m with the mesh and the thickness.", "The moments are sizes, for each element's outermost atoms, however deep those lie. Each is within a sphere whose radius is about 0.4 of its atom's shortest bond, so a change in that bond at the face changes the value by that alone.", "The cut breaks 3.4 Cr–O (1.91 Å), 3.4 Rh–O (1.95 Å) and 3.4 Sn–O (2.03 Å) bonds per nm², for the two new faces together.", "The slab's atoms weren't shaken in DFT, so any distortion that orders the orbitals at the face may have been missed. In our tests with a U on six faces whose ions have a choice of orbitals, shaking lowered two surface energies, by 12 and 23%.", "The slab is bare and stoichiometric. A learned potential (PET-OMat) chose its cut and starting positions, from which r²SCAN relaxed it. A reconstruction may have been missed, and no other thickness was tried.", "The values leave out spin–orbit coupling.", "The remaining notes are on the crystal's structure and ground state.", "Without a U, r²SCAN can turn an insulating oxide or halide with moments into a metal.", "The magnetic orders were compared without spin–orbit coupling, which is strong on Rh, and can change which is lowest.", "r²SCAN can give a metal moments that are too large, or that the real one lacks, and can choose the wrong order."], "caution": "Some of these results are doubtful; see the notes after them.", "values": {"surface_energy_J_per_m2": 1.15, "work_function_eV": 6.27, "tensile_surface_stress_averaged_over_directions_N_per_m": 1.2, "outer_atoms_move_out_from_slab_middle_A": {"O": {"least": -0.04, "greatest": 0.06}}, "moment_within_spheres_of_topmost_atoms_μB": {"Cr": {"least": 0.89, "greatest": 1.82}, "Rh": 0.35}, "their_moment_within_spheres_in_the_crystal_μB": {"Cr": 1.86, "Rh": 0.52}}, "structure": {"cell": {"a": 4.555, "c": 9.258}, "sites": [["Cr", "2a", 0, 0, 0], ["Rh", "2a", 0, 0, 0.3353], ["Sn", "2a", 0, 0, 0.668], ["O", "4c", 0.1849, 0.1849, 0.1631], ["O", "4c", 0.2035, 0.2035, 0.497], ["O", "4c", 0.1968, 0.1968, 0.8422]], "relaxed_in": "r²SCAN", "starting_structure": "a calculated one from the Alexandria database", "slab": {"atoms": 72, "thickness_A": 12.9, "surface_cell": {"a": 6.44, "b": 9.26, "gamma": 90.0}}}, "ground_state": {"method": "r²SCAN", "program": "dft", "energy_above_hull_meV_per_atom": 71, "magnetic_order": "ferrimagnetic"}, "notes_on_the_results": {"notes": ["In r²SCAN+U (U = 1 eV on Cr) the crystal is a metal. Here it's relaxed and cut without the U, which our slabs keep only for closed shells, or for magnets with a clear gap. The slab's d or f electrons may still have settled in other orbitals than the crystal's, which isn't checked directly."]}, "run_times": {"this_property": ["The learned potential PET-OMat, first guess at the structure, which DFT may not use (18 atoms): 10 s on 4 vCPUs (AMD EPYC).", "The learned potential PET-OMat, screening and relaxations of candidate slabs, 4 runs: from 76 s (at most 96 atoms, 1 face) to 4.4 min (at most 155 atoms, 3 faces) on 16 vCPUs (AMD EPYC), summing to 11 min.", "r²SCAN relaxation in a fixed cell, 5 runs (spin-polarised, cell with vacuum): from 2.6 min (36 atoms, 64 k-points, 10 steps) to 10 min (72 atoms, 32 k-points, 10 steps) on 16 vCPUs (Intel Xeon), summing to 28 min.", "r²SCAN single point, 9 runs (spin-polarised): from 42 s (18 atoms, 1,008 k-points) to 8.6 min (72 atoms, 72 k-points, cell with vacuum) on 16 vCPUs (Intel Xeon), summing to 34 min.", "Together these used 19 vCPU-hours.", "These runs were for 5 cuts of its faces together."]}}